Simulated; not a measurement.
{"formula": "La12Ni2Ir5", "space_group": "C2/m", "property": "Bader charges", "method": {"name": "r²SCAN, with Bader's analysis of the density", "program": "our DFT code", "known_error": "In our tests on over 100 crystals, our DFT code's and VASP's mean charges of an element differed by 0.01 e in the median, and by about 0.3 e at most, in perchlorates, where our DFT code's match a calculation with all the electrons."}, "notes": ["Sites are numbered by element in the order of the structure's list, and are given only where an element's atoms differ by 0.05 e or more.", "A Bader charge is not an oxidation state: in a salt it's usually smaller, and in an alloy it also counts how the atoms share the space.", "Our own script averages the atoms' charges, and gives any maximum of the density on a bond between two like atoms of a non-metal or metalloid to those atoms.", "Electrons between the atoms, as in an electride, count as an atom's unless the density has a maximum there.", "The values leave out spin–orbit coupling."], "values": {"mean_charges_e": {"La": 1.16, "Ni": -1.38, "Ir": -2.24}, "charges_of_unlike_sites_e": {"La1": 1.02, "La2": 1.14, "La3": 1.25, "La4": 1.16, "Ir1": -2.25, "Ir2": -2.17, "Ir3": -2.3}, "mean_basin_volumes_Å3": {"La": 26.4, "Ni": 24.9, "Ir": 37.5}}, "structure": {"cell": {"a": 16.076, "b": 7.435, "c": 9.68, "beta": 106.68}, "sites": [["La", "4i", 0.0592, 0, 0.7944], ["La", "4i", 0.4945, 0, 0.2027], ["La", "8j", 0.1491, 0.2539, 0.5509], ["La", "8j", 0.1754, 0.2507, 0.1118], ["Ni", "4g", 0, 0.1786, 0], ["Ir", "2c", 0, 0, 0.5], ["Ir", "4i", 0.3025, 0, 0.6503], ["Ir", "4i", 0.3229, 0, 0.1609]], "relaxed_in": "r²SCAN", "starting_structure": "a calculated one from the Alexandria database"}, "ground_state": {"method": "r²SCAN", "program": "our DFT code", "energy_above_hull_meV_per_atom": 37, "magnetic_order": "none"}, "run_times": {"this_property": ["Our DFT code, r²SCAN single point with Bader charges (19 atoms, 192 k-points): 2.3 min on 16 vCPUs (Intel Xeon)."]}}